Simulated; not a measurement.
{"formula": "SmZnPO", "space_group": "R-3m", "property": "lattice thermal conductivity", "of": {"temperature_K": 600}, "method": {"name": "the phonons' Boltzmann equation with three-phonon, four-phonon and isotope scattering, and wave-like tunnelling between branches, on forces from r²SCAN", "program": "Our DFT code, phono3py 4.13 and FourPhonon 1.3, with our own scripts for the force constants", "known_error": "In our test of r²SCAN near 300 K on 44 crystals that are bonded in three dimensions, it lay typically 13% above single crystals' measured values and 50% above polycrystals', and one in ten was off by a factor of 2."}, "notes": ["The crystal is taken as perfectly ordered, and any mixing of its elements on one kind of site, as in a solid solution, would usually lower the conductivity, and greatly if their masses differ widely.", "The conductivity is a mean over directions, for the perfect lattice as it is at 0 K, whether or not that survives to this temperature.", "The force constants were fitted to the forces in 108 randomly displaced supercells, with Born charges found by perturbation theory in our DFT code with r²SCAN.", "The strongest bonds set the cubic forces' share, which says little of a loosely held atom.", "The carriers' medians are weighted by the heat that each mode carries, and that of the free path needn't be the product of the other two. These medians follow whichever modes still carry the heat, so more scattering can raise them.", "Branches are counted from the lowest at each wavevector.", "The phonons' mesh has 1,521 wavevectors, and a listed mode's share of the heat is that of all its equivalent wavevectors together. The modes nearest Γ also stand for the longer waves that the mesh misses, so their shares, and those of the lowest frequencies, depend on the mesh.", "Tunnelling between branches is in the conductivity, and is left out of the shares of the heat and of the medians.", "The 4f levels of Sm, which scatter phonons and hold heat in a real crystal, are left out.", "Wavevectors q are in the reciprocal axes of the conventional cell.", "Our tests of these vibrations against measurement had no crystal with a partly filled 4f shell in the core.", "The remaining notes are on the crystal's structure and ground state.", "Sm is calculated as trivalent, with its 4f electrons held in the core, so their moment and levels are left out. Its PAW file is pslibrary's, regenerated with an added f projector that was set by agreement with VASP.", "Sm's empty 4f level may really lie below the conduction band, and narrow the gap.", "The gap in r²SCAN is typically 20 to 30% too narrow, by our tests."], "caution": "The crystal's structure or ground state is in some doubt; see the notes after the results.", "structure": {"cell": {"a": 3.936, "c": 30.774}, "sites": [["Sm", "6c", 0, 0, 0.1192], ["Zn", "6c", 0, 0, 0.3038], ["P", "6c", 0, 0, 0.3863], ["O", "6c", 0, 0, 0.1947]], "relaxed_in": "r²SCAN", "starting_structure": "a calculated one from the Materials Project"}, "values": {"conductivity_W_per_m_K": 4.3, "conductivity_by_axis_W_per_m_K": {"a": 5.1, "b": 5.1, "c": 2.8}, "isotopically_pure_conductivity_W_per_m_K": 4.4, "conductivity_in_100_nm_grains_W_per_m_K": 2.9, "conductivity_by_axis_within_one_100_nm_grain_W_per_m_K": {"a": 3.5, "b": 3.5, "c": 1.7}, "frequency_below_which_heat_is_carried_in_100_nm_grains_cm-1": {"50%": 73, "90%": 139}, "percent_of_heat_by_the_lowest_three_branches_in_100_nm_grains": 68, "lattice_thermal_diffusivity_mm2_per_s": 1.8, "isochoric_heat_capacity_MJ_per_m3_K": 2.33, "heat_carriers": {"median_free_path_nm": 34, "median_speed_km_per_s": 2.7, "median_lifetime_ps": 12, "percent_of_heat_capacity_that_carries_half_the_heat": 0.68}, "frequency_below_which_heat_is_carried_cm-1": {"50%": 51, "90%": 121}, "percent_of_heat_by_frequency_cm-1": {"0 to 20": 5, "20 to 40": 23, "40 to 60": 29, "60 to 80": 15, "80 to 100": 12, "100 to 120": 7, "120 to 140": 4, "140 to 160": 2, "over 160": 4}, "percent_of_heat_by_branch": {"1": 27, "2": 25, "3": 26, "4": 3, "5": 4, "6": 2, "7 to 24": 13}, "modes_that_carry_the_most_heat": [{"branch": 3, "at": "q = (1/13, 0, 0)", "equivalent_wavevectors": 6, "frequency_cm-1": 41, "speed_km_per_s": 5.3, "lifetime_ps": 29, "percent_of_heat": 5.3}, {"branch": 3, "at": "q = (0, 1/13, 1/3)", "equivalent_wavevectors": 6, "frequency_cm-1": 44, "speed_km_per_s": 5.2, "lifetime_ps": 32, "percent_of_heat": 4.5}, {"branch": 1, "at": "q = (1/13, 0, 1/3)", "equivalent_wavevectors": 6, "frequency_cm-1": 25, "speed_km_per_s": 2.8, "lifetime_ps": 85, "percent_of_heat": 3.6}, {"branch": 2, "at": "q = (1/13, 0, 0)", "equivalent_wavevectors": 6, "frequency_cm-1": 22, "speed_km_per_s": 2.9, "lifetime_ps": 63, "percent_of_heat": 3.2}, {"branch": 3, "at": "q = (0, 0, 1/3)", "equivalent_wavevectors": 2, "frequency_cm-1": 20, "speed_km_per_s": 5.4, "lifetime_ps": 95, "percent_of_heat": 2.4}, {"branch": 3, "at": "q = (1/13, 0, 1/3)", "equivalent_wavevectors": 6, "frequency_cm-1": 44, "speed_km_per_s": 5.0, "lifetime_ps": 18, "percent_of_heat": 2.4}, {"branch": 1, "at": "q = (1/13, 0, 0)", "equivalent_wavevectors": 6, "frequency_cm-1": 22, "speed_km_per_s": 2.9, "lifetime_ps": 41, "percent_of_heat": 2.2}, {"branch": 2, "at": "q = (1/13, 0, 1/3)", "equivalent_wavevectors": 6, "frequency_cm-1": 26, "speed_km_per_s": 3.1, "lifetime_ps": 41, "percent_of_heat": 2.0}], "heat_capacity_weighted_anharmonic_linewidth_percent_of_frequency": 4.0, "cubic_forces_at_classical_thermal_displacements_percent_of_harmonic": 26, "four_phonon_percent_of_heat_carrying_phonons_scattering": 12, "tunnelling_percent_of_conductivity": 5}, "ground_state": {"method": "r²SCAN", "program": "our DFT code", "energy_above_hull_meV_per_atom": 0, "magnetic_order_without_4f_moments": "none"}, "notes_on_the_results": {"notes": ["The conductivity would be 14% higher without four-phonon scattering, and 1% lower in the relaxation-time approximation.", "Our own correction for the longest sound waves, which phono3py's mesh samples poorly, gives 11% of the conductivity.", "The grains' walls are taken to scatter every phonon. The conductivity in grains includes 0.23 W/(m K) of tunnelling, which was calculated again with the walls' scattering added to the modes' widths. The values by axis within one grain include tunnelling.", "Tunnelling isn't calculated again for the mean values without four-phonon scattering and with one isotope of each element, but is held at 0.23 W/(m K).", "By the fitted force constants, the lowest optical mode at Γ is 78 cm⁻¹, moving the atoms mostly perpendicular to c, with 47% of its kinetic energy on Zn, 33% on Sm and 19% on P; and the lowest mode of the waves that double the cell, at q = (0, 0, 3/2), is 36 cm⁻¹, moving the atoms mostly perpendicular to c, with 75% of its kinetic energy on Sm and 12% on Zn. Under 40 cm⁻¹ the fit can be off by tens of cm⁻¹, and can hide a weak instability. A mode can be low because its atoms are heavy, so these shares needn't show which atom is held most loosely.", "A separate calculation of its harmonic spectrum, by frozen waves, found no imaginary mode at its own wavevectors.", "The remaining notes are on the crystal's structure and ground state.", "Learned potentials relaxed some other structures of this formula and put them higher, and DFT didn't calculate them, so one may still be lower."]}, "run_times": {"this_property": ["Drawing of randomly displaced supercells: 1 s on 4 vCPUs (Intel Xeon).", "Our DFT code, r²SCAN single point, 58 runs: from 14 s (24 atoms, 18 k-points) to 27 s (40 atoms, 10 k-points) on 4 vCPUs (AMD EPYC), summing to 21 min.", "Our DFT code, r²SCAN single point, 54 runs: from 7 s (32 atoms, 18 k-points) to 29 s (40 atoms, 36 k-points) on 16 vCPUs (AMD EPYC), summing to 9.8 min.", "Our DFT code, r²SCAN DFPT permittivity and Born charges with their ground state (8 atoms, 121 k-points, 864-point k-mesh for the field's response in a reduced basis, 2,560-point k-mesh for the sum of the electric susceptibility): 5.8 min on 16 vCPUs (Intel Xeon).", "phono3py and FourPhonon, phonon Boltzmann transport with three-phonon scattering and randomly sampled four-phonon processes, after a fit of force constants to given forces (8 atoms, 1,521 three-phonon q-points): 2.9 min on 16 vCPUs (Intel Xeon).", "Together these used 6.3 vCPU-hours."]}}